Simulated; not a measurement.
{"formula": "MnSb3(PO4)4", "space_group": "Pm", "property": "plasma frequency and Fermi velocity", "method": {"name": "r²SCAN+U (U = 1.7 eV on Mn)", "program": "The DFT code and BoltzTraP2 26.3.1", "known_error": "In our tests on 28 metals, its plasma frequencies missed the measured ones by 13% in the median and were mostly too high, most of all in the magnets Fe and FeSn, at 1.7 and 2.6 times the measured."}, "notes": ["BoltzTraP2 interpolated the bands from 495 irreducible k-points. The sums over the Fermi surface are at 300 K, without spin–orbit coupling. The plasma frequency is Drude's, unscreened. All electrons are taken to have one mean free path λ, which isn't calculated. Correlations that make electrons heavier are left out.", "These figures depend on the U, and this method can leave a real Mott insulator metallic.", "These are the figures of the magnetic order that is given, and can change much with that order.", "The remaining notes are on the crystal's structure and ground state.", "r²SCAN+U can choose the wrong magnetic order, or give one to a crystal that really has none."], "caution": "Some of these results are doubtful; see the notes after them.", "values": {"plasma_frequency_eV": 1.13, "rms_fermi_velocity_1e5_m_per_s": 2.01, "resistivity_times_mean_free_path_1e-16_ohm_m2": 85.9, "lowest_plasma_frequency_eV": 0.16, "highest_plasma_frequency_eV": 1.89, "resistivity_times_mean_free_path_along_best_axis_1e-16_ohm_m2": 31.7, "resistivity_times_mean_free_path_along_worst_axis_1e-16_ohm_m2": null, "spin_polarisation_of_current_percent": 82}, "structure": {"cell": {"a": 4.99, "b": 6.553, "c": 9.837, "beta": 96.66}, "sites": [["Mn", "1a", 0.2093, 0, -0.0147], ["Sb", "1a", 0.2293, 0, 0.4391], ["Sb", "1b", 0.7554, 0.5, 0.1106], ["Sb", "1b", 0.83, 0.5, 0.5962], ["P", "1a", 0.7671, 0, 0.1753], ["P", "1a", 0.8493, 0, 0.6865], ["P", "1b", 0.192, 0.5, 0.8948], ["P", "1b", 0.2351, 0.5, 0.3786], ["O", "1a", 0.1235, 0, 0.6253], ["O", "1a", 0.4584, 0, 0.1541], ["O", "1a", 0.8482, 0, 0.3325], ["O", "1a", 0.9189, 0, 0.8411], ["O", "1b", 0.1789, 0.5, 0.7369], ["O", "1b", 0.1381, 0.5, 0.2265], ["O", "1b", 0.5407, 0.5, 0.3957], ["O", "1b", 0.893, 0.5, 0.9278], ["O", "2c", 0.1117, 0.3208, 0.4561], ["O", "2c", 0.3354, 0.306, 0.9538], ["O", "2c", 0.8924, 0.1823, 0.1075], ["O", "2c", 0.6833, 0.1876, 0.6346]], "relaxed_in": "r²SCAN+U (U = 1.7 eV on Mn)", "starting_structure": "a calculated one from the Materials Project"}, "ground_state": {"method": "r²SCAN+U", "program": "dft", "energy_above_hull_meV_per_atom": 86, "magnetic_order": "ferromagnetic", "kind_of_order_is_decided_in_this_method": false}, "notes_on_the_results": {"notes": ["The plasma frequency is 1.89 eV along b, 0.46 at 2° from the normal to the bc plane and 0.16 at 2° from c, with a root mean square of 1.13.", "The resistivity times λ is 31.7 × 10⁻¹⁶ Ω m² along b, 332 at 3° from the normal to the bc plane and 2400 at 3° from c, with a harmonic mean of 85.9. A product of over 999 isn't given as a value, since it is only rough, and the k-mesh's noise can make it far too low.", "The mean plasma frequency is 1.07 eV for the majority spin and 0.34 eV for the minority spin, which add in squares. In these sums the two spins have 0.13 and 0.03 states per eV and atom, with root-mean-square velocities of 2.11 and 1.43 × 10⁵ m/s. With one relaxation time, the current's spin polarisation is 82%, in favour of the majority spin.", "A plasma frequency under 0.2 eV may be mostly the k-mesh's noise.", "Its free electrons move almost only along one direction. Such a metal often opens a gap by a Peierls distortion, which needs a larger cell or less symmetry than the relaxation allows.", "The remaining notes are on the crystal's structure and ground state.", "The crystal's relaxation moved far from the starting structure.", "The magnetic order is undecided, since the lowest states are too close to rank with confidence.", "The ground state's Fermi level lies about 0.3 eV below a gap of about 2.8 eV, with 1 hole between them for every 24 atoms. A functional without exact exchange, or a high symmetry, can spread out a carrier that the real crystal traps.", "The crystal comes out as a metal with its U, which suits insulators: a U favours moments, and an order of charges or orbitals that would open a gap can be missed."]}, "run_times": {"this_property": ["r²SCAN+U single point with band energies, 5 runs (24 atoms, 288 k-points, spin-polarised): from 1.9 min (bands at 74 k-points) to 3.0 min (bands at 495 k-points) on 16 vCPUs (AMD EPYC), summing to 12 min.", "BoltzTraP2, band interpolation and Boltzmann transport, 3 runs (24 atoms, 3 bands): from 3 s (74 irreducible k-points) to 4 s (495 irreducible k-points) on 4 vCPUs (AMD EPYC), summing to 10 s.", "Together these used 3.3 vCPU-hours."]}}